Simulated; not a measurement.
{"formula": "SnW3(PO4)6", "space_group": "P1", "property": "surface energy and band edges", "of": {"face": "(0 1 -1)", "terminations": ["SnO, with O at 0.51 Å and PO2 at 0.77 Å beneath it as cut", "O, with PO at 0.25 Å beneath it as cut"]}, "method": {"name": "r²SCAN+U (U = 3 eV on W) on a slab", "program": "dft"}, "notes": ["The cut breaks 4.5 Sn–O (2.02 to 2.04 Å), 3.0 P–O (1.51 to 1.53 Å) and 1.5 W–O (2.06 Å) bonds per nm², for the two new faces together.", "The slab's two sides differ, so its energy and stress are their means, and any pair of numbers is in the order of the terminations.", "In the slab, the orbitals that have a U started from the crystal's own filling. The free atoms were slightly shaken. The outer ions' other fillings weren't searched, and one may lie lower.", "The slab is bare and stoichiometric. A learned potential (PET-OMat) chose its cut and starting positions, from which r²SCAN+U relaxed it, with its middle held.", "The values leave out spin–orbit coupling.", "The remaining notes are on the crystal's structure and ground state.", "The gap in r²SCAN+U may be too narrow, but a U on Mo or W can also open a gap in a crystal that is really a metal.", "The magnetic orders were compared without spin–orbit coupling, which is strong on W, and can change which is lowest.", "r²SCAN+U can choose the wrong magnetic order, or give one to a crystal that really has none.", "With a U, an order of the d orbitals can distort a crystal far more than it really does."], "caution": "Some of these results are doubtful; see the notes after them.", "structure": {"cell": {"a": 8.566, "b": 8.582, "c": 8.921, "alpha": 118.7, "beta": 90.19, "gamma": 119.73}, "sites": [["Sn", "1a", 0, 0, 0], ["W", "1a", 0.2922, 0.5876, 0.8714], ["W", "1a", 0.5013, 0.9992, 0.5053], ["W", "1a", 0.7828, 0.5795, 0.3591], ["P", "1a", 0.1051, 0.7911, 0.1826], ["P", "1a", 0.1808, 0.7939, 0.686], ["P", "1a", 0.3916, 0.5062, 0.1889], ["P", "1a", 0.6162, 0.508, 0.6873], ["P", "1a", 0.6749, 0.0721, 0.1796], ["P", "1a", 0.8945, 0.0743, 0.6809], ["O", "1a", 0.0192, 0.6751, 0.5205], ["O", "1a", 0.0891, 0.274, 0.7309], ["O", "1a", 0.1206, 0.968, 0.1692], ["O", "1a", 0.1419, 0.6496, 0.0135], ["O", "1a", 0.1767, 0.9601, 0.8554], ["O", "1a", 0.1854, 0.6267, 0.7033], ["O", "1a", 0.1948, 0.3221, 0.153], ["O", "1a", 0.2626, 0.8986, 0.3502], ["O", "1a", 0.3688, 0.9243, 0.6551], ["O", "1a", 0.3964, 0.5583, 0.0464], ["O", "1a", 0.4482, 0.7078, 0.3734], ["O", "1a", 0.4565, 0.5422, 0.7436], ["O", "1a", 0.4941, 0.9029, 0.016], ["O", "1a", 0.542, 0.4613, 0.1926], ["O", "1a", 0.5501, 0.2879, 0.6485], ["O", "1a", 0.6265, 0.0624, 0.3448], ["O", "1a", 0.6277, 0.5121, 0.5212], ["O", "1a", 0.739, 0.2902, 0.2188], ["O", "1a", 0.7453, 0.1202, 0.6626], ["O", "1a", 0.7992, 0.6759, 0.845], ["O", "1a", 0.8282, 0.0309, 0.1515], ["O", "1a", 0.8614, 0.8857, 0.4995], ["O", "1a", 0.8774, 0.029, 0.8277], ["O", "1a", 0.9148, 0.6399, 0.183]], "relaxed_in": "r²SCAN+U (U = 3 eV on W)", "starting_structure": "a calculated one from the Materials Project", "slab": {"atoms": 68, "thickness_A": 14.1, "surface_cell": {"a": 8.57, "b": 8.93, "gamma": 118.7}}}, "values": {"mean_surface_energy_J_per_m2": null, "ionisation_energy_eV": null, "electron_affinity_eV": null}, "ground_state": {"method": "r²SCAN+U", "program": "dft", "energy_above_hull_meV_per_atom": 5, "magnetic_order": "ferromagnetic"}, "notes_on_the_results": {"notes": ["Those differ slightly, which adds to the error of any difference between the runs, and can by itself fail a check.", "The slab, or the cell that it's set against, may not have kept the crystal's state of spins and orbitals. So its figures are unreliable, and none is given as a value.", "The remaining notes are on the crystal's structure and ground state.", "The crystal's relaxation began in space group R3 with 34 atoms in the primitive cell, and didn't keep that symmetry."], "on_the_method": {"known_error": "None applies, since it gives no value."}}, "run_times": {"this_property": ["The learned potential PET-OMat, first guess at the structure, which DFT may not use (34 atoms): 17 s on 4 vCPUs (AMD EPYC).", "The learned potential PET-OMat, screening and relaxations of candidate slabs, 5 runs: from 3.0 min (at most 96 atoms, 1 face) to 14 min (at most 96 atoms, 7 faces) on 16 vCPUs, summing to 37 min.", "r²SCAN+U single point, 21 runs (spin-polarised): from 28 s (34 atoms, 36 k-points) to 30 min (102 atoms, 49 k-points, cell with vacuum) on 16 vCPUs, summing to 2.8 h.", "r²SCAN+U relaxation in a fixed cell, 11 runs (spin-polarised): from 73 s (34 atoms, 36 k-points, 8 steps) to 35 min (102 atoms, 25 k-points, cell with vacuum, 27 steps) on 16 vCPUs, summing to 75 min.", "r²SCAN+U single point with band energies, 2 runs (spin-polarised): 26 s (34 atoms, 3×3×3 k-mesh, bands at 1 k-point) and 5.9 min (102 atoms, 16 k-points, bands at 20 k-points, cell with vacuum) on 16 vCPUs (AMD EPYC).", "HSE06 single point with band energies, 2 runs (34 atoms, 3×3×3 k-mesh, bands at 5 k-points, spin-polarised): 2.1 to 2.8 min each on 32 vCPUs.", "PBEsol+U single point, 2 runs (34 atoms, 8 k-points, spin-polarised): 33 to 37 s each on 4 vCPUs (AMD EPYC).", "PBEsol+U search for the lowest filling of the orbitals (34 atoms, 8 k-points, spin-polarised, light settings): 6.1 min on 4 vCPUs (AMD EPYC).", "HSE06 single point, unfinished (68 atoms, 4 k-points, spin-polarised, cell with vacuum): 13 h on 16 vCPUs (AMD EPYC).", "r²SCAN+U relaxation in a fixed cell, with its SCF unconverged, 2 runs (68 atoms, 4 k-points, spin-polarised, cell with vacuum): 6.6 min and 19 min (3 steps) on 16 vCPUs (AMD EPYC).", "r²SCAN+U relaxation in a fixed cell, 2 runs (68 atoms, 4 k-points, spin-polarised, cell with vacuum): 88 min (21 steps) and 90 min (22 steps) on 32 vCPUs (AMD EPYC).", "r²SCAN+U relaxation in a fixed cell, 3 runs (68 atoms, spin-polarised, cell with vacuum): from 36 min (4 k-points, 25 steps) to 47 min (25 k-points, 5 steps) on 16 vCPUs (AMD EPYC), summing to 2.0 h.", "r²SCAN+U single point, 3 runs (49 k-points, spin-polarised, cell with vacuum): from 13 min (68 atoms) to 38 min (102 atoms) on 32 vCPUs, summing to 64 min.", "r²SCAN+U single point, 3 runs (102 atoms, 9 k-points, spin-polarised, cell with vacuum): 19 to 26 min each on 16 vCPUs (AMD EPYC), summing to 70 min.", "Together these used 468 vCPU-hours.", "These runs were for 6 cuts of its faces together."]}}